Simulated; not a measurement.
{"formula": "KSbSe2", "space_group": "P-1", "property": "orbital make-up of the electronic states", "method": {"name": "r²SCAN+rVV10, with Löwdin's projections of the states", "program": "our DFT code", "known_error": "In our tests on 61 crystals, our DFT code and VASP agreed within 0.05 eV on a centre and 1 point on a share nine times in ten, but another choice of orbitals often changes a share by 10 to 60% of itself, and typically moves a centre by 0.1 eV, or by 0.3 for an early metal's d and 0.7 for a metal's p."}, "notes": ["Our DFT code projects the states on free atoms' orbitals, made orthogonal by Löwdin's method, and our own script averages over energy, so counts and shares are approximate.", "A shell's centre is the mean energy of the middle 80% of its filled states, over all its element's atoms, and its marks are the means around their 10% and 90% points. Its count includes its share of the bonds, so a formally empty shell has one too.", "Energies are from the valence-band top, and states are counted down to −17 eV. A shell may have gaps between its marks, so its centre is a mean and needn't be a level. Weight in a distant band can pull a mark far out, and the centre too.", "The shares of the highest filled and the lowest empty state are means over any states that are degenerate with them. Those within 0.3 eV can differ, since a flatter band nearby can outweigh that state.", "The rest of the states lies in shells that aren't named, such as most elements' outer s, or in no orbital, as between the atoms. Most metals' empty p shells aren't projected on, so their neighbours' counts and shares take in part of that weight.", "These states are calculated without spin–orbit coupling, which would split Sb 5p and Se 4p.", "The remaining notes are on the crystal's structure and ground state.", "The gap in r²SCAN+rVV10 is typically 20 to 30% too narrow, by our tests."], "structure": {"cell": {"a": 6.435, "b": 6.435, "c": 12.427, "alpha": 99.34, "beta": 99.13, "gamma": 103.32}, "sites": [["K", "2i", 0.063, 0.3236, 0.1538], ["K", "2i", 0.4125, 0.7244, 0.5868], ["Sb", "2i", 0.0772, 0.1989, 0.65], ["Sb", "2i", 0.4897, 0.7742, 0.087], ["Se", "2i", 0.0681, 0.216, 0.4066], ["Se", "2i", 0.1009, 0.2142, 0.8796], ["Se", "2i", 0.4757, 0.8155, 0.8628], ["Se", "2i", 0.493, 0.2524, 0.6753]], "relaxed_in": "r²SCAN+rVV10", "starting_structure": "a measured one from the Crystallography Open Database"}, "values": {"filled_shells": {"K 3p": {"electrons_per_atom": 6.0, "centre_eV": -13.2, "lower_mark_eV": -13.4, "upper_mark_eV": -12.9}, "Sb 5s": {"electrons_per_atom": 1.8, "centre_eV": -8.27, "lower_mark_eV": -13.0, "upper_mark_eV": -2.1}, "Sb 5p": {"electrons_per_atom": 2.6, "centre_eV": null, "lower_mark_eV": null, "upper_mark_eV": -1.2}, "Se 4p": {"electrons_per_atom": 4.7, "centre_eV": -1.72, "lower_mark_eV": -4.5, "upper_mark_eV": -0.3}}, "shares_within_0.3_eV_of_the_valence_band_top_percent": {"Se 4p": 81, "Sb 5s": 8, "Sb 5p": 8, "the rest": 3}, "shares_within_0.3_eV_of_the_conduction_band_bottom_percent": {"Sb 5p": 51, "Se 4p": 31, "Sb 5s": 5, "the rest": 13}, "shares_of_the_highest_filled_state_percent": {"Se 4p": 80, "Sb 5p": 10, "Sb 5s": 8, "the rest": 2}, "shares_of_the_lowest_empty_state_percent": {"Sb 5p": 56, "Se 4p": 26, "Sb 5s": 5, "the rest": 14}}, "ground_state": {"method": "r²SCAN+rVV10", "program": "our DFT code", "energy_above_hull_meV_per_atom": 0, "magnetic_order": "none"}, "notes_on_the_results": {"notes": ["Part of Sb 5p lies far down, among the s bands, which pull its lower mark down to −9.9 eV, and can pull its centre too, which comes out at −3.39 eV, so neither is given as a value.", "The highest energy at which K 3p holds most of the states is −12.84 eV, with no empty range between that and the next filled states."]}, "run_times": {"this_property": ["Our DFT code, r²SCAN+rVV10 single point with density of states (16 atoms, 48 k-points, 405-point k-mesh for the density of states): 1.9 min on 16 vCPUs (AMD EPYC)."]}}